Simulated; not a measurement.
{"formula": "TlBa2YF8", "space_group": "I-4m2", "property": "Bader charges", "method": {"name": "r²SCAN, with Bader's analysis of the density", "program": "our DFT code", "known_error": "In our tests on over 100 crystals, our DFT code's and VASP's mean charges of an element differed by 0.01 e in the median, and by about 0.3 e at most, in perchlorates, where our DFT code's match a calculation with all the electrons."}, "notes": ["A Bader charge is not an oxidation state: in a salt it's usually smaller, and in an alloy it also counts how the atoms share the space.", "Our own script averages the atoms' charges, and gives any maximum of the density on a bond between two like atoms of a non-metal or metalloid to those atoms.", "The values leave out spin–orbit coupling.", "The remaining notes are on the crystal's structure and ground state.", "The gap of a halide in r²SCAN is typically 25 to 35% too narrow, by our tests.", "With spin–orbit coupling a gap in r²SCAN is usually too narrow, so it needn't be nearer the real one than the gap without."], "structure": {"cell": {"a": 5.955, "c": 12.199}, "sites": [["Tl", "2a", 0, 0, 0], ["Ba", "2b", 0, 0, 0.5], ["Ba", "2c", 0, 0.5, 0.25], ["Y", "2d", 0, 0.5, 0.75], ["F", "16j", 0.2184, 0.2673, 0.6408]], "relaxed_in": "r²SCAN", "starting_structure": "a calculated one from the Alexandria database"}, "values": {"mean_charges_e": {"Tl": 0.87, "Ba": 1.72, "Y": 2.43, "F": -0.84}, "mean_basin_volumes_Å3": {"Tl": 27.6, "Ba": 24.3, "Y": 12.4, "F": 15.4}}, "ground_state": {"method": "r²SCAN", "program": "our DFT code", "energy_above_hull_meV_per_atom": 61, "magnetic_order": "none"}, "notes_on_the_results": {"notes": ["The basins leave out 2% of the cell, where the density is under 0.001 electrons per bohr³."]}, "run_times": {"this_property": ["Our DFT code, r²SCAN single point with Bader charges (12 atoms, 200 k-points): 30 s on 4 vCPUs (Intel Xeon)."]}}